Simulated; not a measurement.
{"formula": "C14H13ClCuN2O6", "space_group": "P-1", "property": "relaxed structure and formation energy", "method": {"name": "r²SCAN+rVV10", "program": "dft", "known_error": "On molecular and organic crystals with hydrogen in our tests, none with a Hubbard U, it put 14 formation energies 0.1 eV per atom below their measured enthalpies, and made volumes 5% too small, on average. Its competing phases and elements may have used any of our builds. Put on one zero, their energies agreed within 0.13 meV per atom in nine of ten, but about one magnetic run in fifty ended in another state."}, "notes": ["The hull is built from a list of measured and predicted phases of these elements, in the same method. Most of those were relaxed by a learned potential and then loosely by DFT, which in a few left the potential's cell as it was.", "In our tests the cohesive energies of 22 transition metals missed by 0.4 eV per atom on average, and a compound carries its elements' errors in proportion.", "The formation energy leaves out zero-point energy, which matters with so much hydrogen.", "The cohesive energy is relative to free atoms, and not to free molecules.", "An organic compound can lie far above the hull and still keep, since its bonds change only over high barriers.", "The groups are judged by their atoms' distances, and leave out bonds to metals.", "A label such as N1 counts that element's sites, in the structure's order.", "The formation energy is relative to N₂ molecules, H₂ molecules, fcc Cu, graphite, O₂ molecules and Cl₂ molecules.", "Our list of phases has no other structure of this formula, so none was compared.", "r²SCAN binds monovalent Cu in oxides too weakly against divalent Cu and the metal, by about 0.1 eV for each Cu atom in our test against measurement. So it makes Cu₂O unstable against CuO and Cu, though the real one is stable. r²SCAN binds monovalent Cu in halides too weakly against divalent Cu and the metal, by 0.3 to 0.5 eV for each Cu atom in our tests against measurement. So it makes the real CuCl, CuBr and CuI unstable, and halides with less Cu too stable.", "Without a U, the gap in r²SCAN+rVV10 of a compound with moments on an open d shell can be several times too narrow.", "r²SCAN+rVV10 can choose the wrong magnetic order, or give one to a crystal that really has none."], "caution": "Some of these results are doubtful; see the notes after them.", "structure": {"cell": {"a": 7.613, "b": 7.785, "c": 14.531, "alpha": 83.54, "beta": 85.78, "gamma": 56.04}, "sites": [["N", "2i", 0.1377, 0.1915, 0.1093], ["N", "2i", 0.2488, 0.0338, 0.3742], ["H", "2i", 0.0358, 0.675, 0.1448], ["H", "2i", 0.1448, 0.9466, 0.8216], ["H", "2i", 0.2003, 0.5877, 0.7584], ["H", "2i", 0.202, 0.3026, 0.4146], ["H", "2i", 0.1959, 0.257, 0.7306], ["H", "2i", 0.2275, 0.6429, 0.338], ["H", "2i", 0.2595, 0.7121, 0.0206], ["H", "2i", 0.26, 0.8528, 0.6324], ["H", "2i", 0.2988, 0.6312, 0.5107], ["H", "2i", 0.348, 0.6856, 0.8532], ["H", "2i", 0.3547, 0.7692, 0.1861], ["H", "2i", 0.4022, 0.1909, 0.0654], ["H", "2i", 0.4836, 0.5939, 0.3206], ["Cu", "2i", 0.2098, 0.1232, 0.2419], ["C", "2i", 0.0161, 0.2816, 0.9265], ["C", "2i", 0.0458, 0.7796, 0.9131], ["C", "2i", 0.1096, 0.7369, 0.0047], ["C", "2i", 0.1811, 0.7889, 0.8348], ["C", "2i", 0.2038, 0.256, 0.9505], ["C", "2i", 0.2099, 0.2338, 0.6004], ["C", "2i", 0.225, 0.1549, 0.4389], ["C", "2i", 0.23, 0.0944, 0.5325], ["C", "2i", 0.2595, 0.2091, 0.0432], ["C", "2i", 0.2579, 0.9028, 0.5597], ["C", "2i", 0.2785, 0.848, 0.3995], ["C", "2i", 0.2812, 0.7791, 0.4923], ["C", "2i", 0.3144, 0.7171, 0.3236], ["C", "2i", 0.3359, 0.2927, 0.8803], ["O", "2i", 0.1415, 0.7383, 0.7509], ["O", "2i", 0.1805, 0.1759, 0.6862], ["O", "2i", 0.2216, 0.3831, 0.5787], ["O", "2i", 0.2488, 0.8404, 0.2373], ["O", "2i", 0.2718, 0.3471, 0.7972], ["O", "2i", 0.5004, 0.7259, 0.0939], ["Cl", "2i", 0.3299, 0.3259, 0.2418]], "relaxed_in": "r²SCAN+rVV10", "before_relaxation": {"source": "a measured one from the Crystallography Open Database", "space_group": "P-1", "cell": {"a": 7.593, "b": 7.786, "c": 14.672, "alpha": 83.03, "beta": 86.38, "gamma": 61.42}, "sites": [["N", "2i", 0.1382, 0.1931, 0.1079], ["N", "2i", 0.2448, 0.0467, 0.3732], ["H", "2i", 0.0297, 0.6795, 0.1329], ["H", "2i", 0.1506, 0.9331, 0.8251], ["H", "2i", 0.176, 0.632, 0.7555], ["H", "2i", 0.2035, 0.2916, 0.4185], ["H", "2i", 0.208, 0.246, 0.715], ["H", "2i", 0.2231, 0.6722, 0.3369], ["H", "2i", 0.2334, 0.7195, 0.0171], ["H", "2i", 0.2679, 0.8701, 0.6195], ["H", "2i", 0.3, 0.6676, 0.5085], ["H", "2i", 0.3116, 0.7127, 0.8492], ["H", "2i", 0.335, 0.803, 0.1995], ["H", "2i", 0.3837, 0.1921, 0.0564], ["H", "2i", 0.4446, 0.6363, 0.3232], ["Cu", "2i", 0.2094, 0.1327, 0.2403], ["C", "2i", 0.0132, 0.2879, 0.9278], ["C", "2i", 0.0429, 0.7807, 0.9134], ["C", "2i", 0.1085, 0.7348, 0.0032], ["C", "2i", 0.1714, 0.7992, 0.8345], ["C", "2i", 0.2005, 0.2617, 0.9498], ["C", "2i", 0.2164, 0.2418, 0.5961], ["C", "2i", 0.2242, 0.1648, 0.4372], ["C", "2i", 0.233, 0.1035, 0.5298], ["C", "2i", 0.2577, 0.2125, 0.0411], ["C", "2i", 0.262, 0.9146, 0.5574], ["C", "2i", 0.275, 0.8637, 0.3994], ["C", "2i", 0.282, 0.794, 0.4915], ["C", "2i", 0.3053, 0.7369, 0.3247], ["C", "2i", 0.3359, 0.294, 0.8783], ["O", "2i", 0.1248, 0.7497, 0.7522], ["O", "2i", 0.2007, 0.1753, 0.6813], ["O", "2i", 0.2176, 0.3946, 0.5737], ["O", "2i", 0.2525, 0.8534, 0.2384], ["O", "2i", 0.2665, 0.3604, 0.7982], ["O", "2i", 0.4941, 0.7438, 0.0982], ["Cl", "2i", 0.3315, 0.3412, 0.2385]]}}, "values": {"formation_energy_eV_per_atom": -0.39, "energy_above_hull_meV_per_atom": 214, "cohesive_energy_eV_per_atom": 5.0, "band_gap_eV": 1.68, "gap_is_direct": false, "least_direct_gap_eV": 1.86, "density_g_per_cm3": 1.89, "volume_Å3_per_atom": 9.59, "magnetic_order": "ferromagnetic", "kind_of_order_is_decided_in_this_method": false, "net_moment_μB_per_formula_unit": 1.0, "covalent_groups_of_non_metals_per_formula_unit": {"C7H6NO3": 1, "C7H7NO3": 1}, "dimensions_of_bonding": 0, "is_polar": false, "nearest_neighbours_Å": {"H–O": 0.99, "H–C": 1.08, "C–O": 1.22, "N–C": 1.34, "C–C": 1.38, "N–Cu": 1.96, "Cu–Cl": 2.22}, "neighbours": {"N1 and N2": "2 C at 1.34 to 1.35 Å (120° apart) and 1 Cu at 1.96 to 1.97 Å", "H1, H2, H4, H6, H7, H8, H9, H10, H12 and H13": "1 C at 1.08 to 1.10 Å", "H3, H5 and H11": "1 O at 0.99 to 1.01 Å, facing 1 O at 1.56 to 1.67 Å (O–H···O 163 to 168°)", "Cu": "2 N at 1.96 and 1.97 Å, 2 O at 2.06 and 2.26 Å and 1 Cl at 2.22 Å", "C1, C3, C10 and C12": "1 H at 1.08 to 1.09 Å and 2 C at 1.38 to 1.40 Å (C–C–C 119°)", "C2 and C11": "1 N at 1.34 to 1.35 Å and 2 C at 1.39 to 1.50 Å", "C4 and C13": "2 H at 1.09 to 1.10 Å (108° apart), 1 O at 1.42 Å and 1 C at 1.49 to 1.50 Å (O–C–C 110 to 112°)", "C5 and C8": "3 C at 1.38 to 1.50 Å", "C6 and C14": "2 O at 1.22 to 1.32 Å (123 to 124° apart) and 1 C at 1.49 to 1.50 Å", "C7 and C9": "1 H at 1.08 Å, 1 N at 1.34 Å and 1 C at 1.38 to 1.39 Å (N–C–C 122°)", "O1 and O4": "1 H at 0.99 to 1.01 Å, 1 C at 1.42 Å and 1 Cu at 2.06 to 2.26 Å (C–O–Cu 103 to 113°)", "O2": "1 H at 1.01 Å and 1 C at 1.32 Å", "O3, O5 and O6": "1 C at 1.22 to 1.27 Å", "Cl": "1 Cu at 2.22 Å"}, "lowest_mixture_of_other_formulas": [{"formula": "C", "share_of_atoms": 0.338}, {"formula": "NH4HCO3", "space_group": "Pccn", "share_of_atoms": 0.27, "formation_energy_eV_per_atom": -0.965, "structure_is_from": "the Materials Project"}, {"formula": "H2O", "space_group": "R-3", "share_of_atoms": 0.162, "formation_energy_eV_per_atom": -1.067, "structure_is_from": "the Materials Project"}, {"formula": "NH4Cl", "space_group": "P-43m", "share_of_atoms": 0.162, "formation_energy_eV_per_atom": -0.706, "structure_is_from": "the Materials Project"}, {"formula": "CO2", "space_group": "Pa-3", "share_of_atoms": 0.041, "formation_energy_eV_per_atom": -1.384, "structure_is_from": "the Materials Project"}, {"formula": "Cu", "share_of_atoms": 0.027}], "energy_above_that_mixture_meV_per_atom": 214}, "measured": ["Measured at an unlisted temperature: a = 7.593 Å, b = 7.786 Å, c = 14.672 Å, α = 83.03°, β = 86.38° and γ = 61.42° (Armaghan et al., RSC Adv., 2015; COD 7220246). The relaxed volume is 6.1% smaller. In the measured cell, the relaxed fractional coordinates put every atom but H within 0.17 Å of its measured place, and every H within 0.33 Å. A measured place of H is often rough, above all where it was found with X-rays, which hardly see H and put it too near the atom that it is bonded to."], "notes_on_the_results": {"notes": ["DFT reaches this structure both by itself and after a learned potential has taken the relaxation's first steps. No distortion of lower symmetry was looked for, except any that an order of spins or orbitals brings, so the crystal may be unstable against one.", "Another state ties with parallel spins, which are shown by convention.", "Its volume ends 6% smaller than in the measured structure from which it began. The calculation leaves out thermal and zero-point expansion.", "The strongest bonds, judged by their lengths, form separate CuC₁₄O₆N₂H₁₃Cl groups, and the shortest contact between those is H–O at 1.56 Å. Between atoms other than H it is O–O at 2.56 Å.", "The magnetic order is undecided, since the lowest states are too close to rank with confidence. The spins lie 7.2 Å or more apart and hardly couple, so they would be paramagnetic at all but the lowest temperatures.", "The gap depends on the order: in r²SCAN+rVV10 and on the same k-points, another state, with opposed spins and no net moment, has a gap that is 0.09 eV wider.", "The band gap runs from the top of the valence bands at the zone-boundary point k = (0.5, 0.5, 0.5) in the majority spin to the bottom of the conduction bands at the zone-boundary point k = (0, 0, 0.5) in the other. The least direct gap within one spin lies at the zone-boundary point k = (0.5, 0, 0.5). Here k is in the reciprocal axes of the conventional cell."]}, "run_times": {"relaxation_and_ground_state": ["The learned potential PET-MAD, first guess at the structure, which DFT may not use (74 atoms): 48 s on 4 vCPUs (Intel Xeon).", "r²SCAN+rVV10 single point, 33 runs: from 4 s (74 atoms, 12 k-points, light settings) to 2.3 min (74 atoms, 32 k-points, spin-polarised, light settings) on 16 vCPUs, summing to 19 min.", "r²SCAN+rVV10 relaxation, 9 runs (spin-polarised): from 11 s (74 atoms, 12 k-points, 2 steps) to 6.1 min (148 atoms, 8 k-points, 19 steps) on 16 vCPUs, summing to 15 min.", "r²SCAN+rVV10 single point with band energies, 2 runs (74 atoms, 80 k-points, spin-polarised): 3.4 min (bands at 71 k-points) and 3.5 min (bands at 45 k-points) on 16 vCPUs (Intel Xeon).", "Together these used 11 vCPU-hours."]}}